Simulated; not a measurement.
{"step": "Ta(N(CH3)2)5(NH2)* → Ta(N(CH3)2)4(NH2)* + N(CH3)2*", "face": "ε-TaN(10-11)", "about": "Part of a network of reactions for the thermal atomic layer deposition of TaN on itself. The slab was cut from the crystal at rev-vdW-DF2's lattice (a = 5.210, c = 2.913 Å), and is 9.2 Å thick, with its lowest 58% of atoms held and N outermost. In rev-vdW-DF2 it had the lowest surface energy of 12 endings with the film's own formula, of 4 low-index faces that aren't polar, each in its smallest cell. In rev-vdW-DF2's tests of this slab with Cl, CO and an adatom, a finer k-mesh than the energies' moved an energy of adsorption by up to 0.02 eV (0.7%), a wider cell (where the site was the same) by 0.006 eV (0.3%), and more held layers by 0.03 eV (1.1%), where the percentages are of those energies' mean size. Vibrations are taken on a rigid slab, so by the reduced mass the stretch of a bond to one of its N, other than H's, can be a quarter or more too low. The film is taken to be this form of the crystal, though it may grow in another, or be amorphous.", "method": "Plane-wave PAW DFT in our DFT code. rev-vdW-DF2 made the structures and vibrations, from starts that learned potentials proposed, and r²SCAN+rVV10, optB88-vdW and RPBE are single points on those structures. optB88-vdW is close kin to rev-vdW-DF2, so their agreement shows little, and RPBE has no dispersion, so it binds large fragments too weakly. A star marks what is adsorbed. Each fragment is alone in its cell on a clean face, where a film that grows is crowded and rough. Energies are electronic, with no zero-point energy unless they say so. The slab is Ta84N84, with its lowest 98 atoms held, in a cell of 1.96 nm² by 27.5 Å, with a dipole correction. Its k-mesh is 2×2 shifted for structures and 2×2 shifted for energies, which are extrapolated from a Gaussian smearing of 0.2 eV. Each energy had a search for lower electronic states. rev-vdW-DF2's also tested for a magnet, and the other methods have spin only where it found one. Wavenumbers are with the slab held still, so by the reduced mass the stretch of a bond to one of its atoms is too low, by up to about half where that atom is much the lighter. Reactants and products are each at their lowest found, and apart, from runs that aren't among those timed here. Atoms count as bonded within 1.22 times the sum of their covalent radii plus 0.1 Å, and hollows of different stacking aren't told apart.", "search": "The learned potential PET-MAD began 18 scans and 40 guesses with the bonds half made, and refined the lowest, which it also tried at 24 other places. Another learned potential climbed from 32 copies of the lowest tops. DFT tried 2 of the lowest paths, and a lower one may exist. Moves between sites and conformers are taken to be faster than the step. One calculator jumped between all these structures, which is the likely cause of any warning on its trajectory's energy.", "known_errors": ["Against 15 barriers of small molecules on Ru, Rh, Ir and NiAl, derived from measurements (three are those of functionals that match molecular beams, one of them RPBE), the mean absolute error was 0.41 eV (46% of the mean size) in rev-vdW-DF2, 0.50 (55%) in r²SCAN+rVV10, 0.35 (39%) in optB88-vdW and 0.16 (18%) in RPBE. On average rev-vdW-DF2 put the 7 from the gas 0.56 eV (77%) too low, the 5 splittings on the surface 0.29 eV (31%) too low and the 3 recombinations 0.28 eV (22%) too high. In rev-vdW-DF2, 29 differences between them of over 0.2 eV (0.87 on average) were 58% off, and 86% had the right sign. So rev-vdW-DF2 missed our pass mark (0.2 eV and 25%, with differences under 50% off and 85% right in sign). RPBE met it. Trends between faces are barely tested. No measured case had a halogen, a precursor or a large ligand, or was on Mo or a silicide.", "In all 26 whole reactions that were checked against tabulated enthalpies (of metal halides, carbonyls and RuO₄), all four methods put the way from the gaseous precursor to the film too far uphill, by a mean 1.6 to 1.9 eV a molecule (47% to 57% of the mean size). Their spread doesn't show this error, and how it's shared among the steps is unknown.", "A random 162 steps were searched again on PET-MAD alone, about three times as hard and from another seed. In rev-vdW-DF2 its top was over 0.1 eV lower (about 14% of a typical barrier) in 24, and that much higher in 11. Only 10 of the lower ones were converged saddles that lead to the products, and those were at most 0.5 eV lower.", "As a test of the program alone, VASP made r²SCAN+rVV10 single points on the same structures for 1099 steps of smaller fragments without spin. Its barriers differed from our DFT code's by a mean 0.004 eV (0.6% of their mean size), and by at most 0.03."], "outcome": "The top is a saddle that was converged on DFT's forces, with a negative curvature along its mode. DFT relaxations from its two sides gave the structures before and after it. Those could stop at 0.05 eV/Å, so either may be a shelf and no true minimum.", "top_above_the_reactants_eV": {"rev-vdW-DF2": 0.22, "r²SCAN+rVV10": 0.24, "optB88-vdW": 0.2, "RPBE": 0.21, "range": "0.04 eV, 18% of their mean size (0.04 eV without RPBE)"}, "reaction_energy_eV": {"rev-vdW-DF2": -2.5, "r²SCAN+rVV10": -2.56, "optB88-vdW": -2.53, "RPBE": -2.84, "range": "0.34 eV, 13% of their mean size (0.06 eV without RPBE)", "signs": "agree"}, "rates": {"about": "By transition-state theory, at kT/h over the highest in free energy of the top and the two sides, with no tunnelling, diffusion or count of equivalent paths. Where two fragments meet, a constant is per site, and is to be multiplied by both coverages. The adsorbate's atoms vibrate harmonically on a rigid slab, with imaginary modes and those under 50 cm⁻¹ raised to that, which understates the entropy of what is loosely bound.", "°C": [200, 300, 400], "forward": {"rev-vdW-DF2_zero_point_change_to_the_top_eV": 0.0, "rev-vdW-DF2_prefactor_over_the_top_at_300_°C_per_s": "4.0e+12", "log10_rate_constant_per_s": {"rev-vdW-DF2": [10.2, 10.7, 11.0], "r²SCAN+rVV10": [10.0, 10.5, 10.8], "optB88-vdW": [10.4, 10.8, 11.1], "RPBE": [10.4, 10.8, 11.1], "range": [0.4, 0.3, 0.3], "range_without_RPBE": [0.4, 0.3, 0.3]}}, "backward": {"rev-vdW-DF2_zero_point_change_to_the_top_eV": 0.08, "rev-vdW-DF2_prefactor_over_the_top_at_300_°C_per_s": "6.0e+10", "log10_rate_constant_per_s": {"rev-vdW-DF2": [-19.0, -13.9, -10.3], "r²SCAN+rVV10": [-19.9, -14.6, -10.9], "optB88-vdW": [-19.1, -14.0, -10.4], "RPBE": [-22.4, -16.7, -12.7], "range": [3.4, 2.8, 2.4], "range_without_RPBE": [0.9, 0.7, 0.6]}}}, "in_rev-vdW-DF2": {"apart": {"Ta(N(CH3)2)5(NH2)*": "Ta to 1 N and 1 Ta; N to 1 Ta (×2); H to 1 Ta; N to 2 Ta", "Ta(N(CH3)2)4(NH2)*": "Ta to 1 N and 2 Ta; N to 1 Ta (×2); N to 2 Ta", "N(CH3)2*": "N to 1 Ta"}, "along_the_path": {"before": {"eV_against_the_top_on_the_structures_mesh": -0.17, "parting_Ta1–N6_Å": 2.48, "bonded": "Ta to 1 N and 1 Ta; N to 1 Ta (×2); C to 1 Ta; H to 1 Ta; N to 2 Ta"}, "top": {"eV_against_the_top_on_the_structures_mesh": 0.0, "parting_Ta1–N6_Å": 3.06, "bonded": "Ta to 1 N and 1 Ta; N to 1 Ta (×2); C to 1 Ta; H to 1 Ta; N to 2 Ta"}, "after": {"eV_against_the_top_on_the_structures_mesh": -1.68, "parting_Ta1–N6_Å": 4.49, "bonded": "Ta to 1 N and 2 Ta; N to 1 Ta (×3); H to 1 Ta; N to 2 Ta"}}, "at_the_top": {"bonds_to_the_slab_Å": {"Ta1–N(s)": [2.38], "Ta1–Ta(s)": [3.2], "N6–Ta(s)": [2.19], "C7–Ta(s)": [2.61], "H10–Ta(s)": [2.13], "N42–Ta(s)": [2.23], "N47–Ta(s)": [2.26, 2.42]}, "own_bonds_Å": {"C2–N6": 1.46, "N6–C7": 1.44, "C7–H10": 1.15, "Ta1–N15": 2.06, "C11–N15": 1.47, "N15–C16": 1.47, "Ta1–N24": 2.02, "C20–N24": 1.46, "N24–C25": 1.46, "Ta1–N33": 2.05, "C29–N33": 1.46, "N33–C34": 1.46, "Ta1–N42": 2.22, "C38–N42": 1.47, "N42–C43": 1.48, "Ta1–N47": 2.38}, "bader_charge_e": -0.62, "bader_charges_e": {"Ta1": 2.48, "C2": 0.34, "N6": -1.14, "C7": 0.25, "C11": 0.31, "N15": -1.1, "C16": 0.33, "C20": 0.33, "N24": -1.11, "C25": 0.3, "C29": 0.33, "N33": -1.08, "C34": 0.34, "C38": 0.28, "N42": -1.16, "C43": 0.3, "N47": -1.33}, "work_function_eV": {"clean": 4.27, "with_it": 3.11}, "d_band_centre_of_the_bonded_atoms_when_clean_eV": 0.9, "largest_move_of_a_slab_atom_Å": 0.22, "wavenumbers_cm-1": "58i 47 50 67 77 89 92 113 126 137 152 166 172 196 200 202 212 221 224 231 239 247 253 256 273 277 289 292 303 304 307 314 324 332 337 349 352 356 366 387 406 416 443 463 491 502 513 518 526 538 547 581 738 844 913 920 926 933 949 994 1012 1016 1021 1025 1035 1047 1047 1056 1067 1075 1085 1094 1097 1110 1114 1116 1117 1118 1121 1188 1198 1199 1209 1213 1316 1362 1368 1372 1380 1381 1386 1395 1398 1400 1403 1405 1408 1416 1417 1422 1425 1430 1431 1434 1435 1443 1446 1451 1453 1461 1465 1470 1474 1501 1554 2408 2827 2832 2854 2856 2863 2876 2884 2887 2891 2900 2902 2908 2915 2921 2924 2934 2934 2947 2948 2949 2989 3000 3009 3026 3034 3036 3058 3067 3086 3260 3353", "structure_Å": "Ta1 0.00 0.00 2.43; C2 3.13 2.10 1.88; H3 3.73 3.01 1.68; H4 3.73 1.23 1.57; H5 3.00 2.01 2.97; N6 1.83 2.13 1.22; C7 1.15 3.29 1.74; H8 1.15 3.35 2.85; H9 0.11 3.35 1.40; H10 1.75 4.25 1.51; C11 3.07 -0.98 2.69; H12 3.99 -0.57 3.14; H13 3.04 -2.06 2.96; H14 3.23 -0.92 1.61; N15 1.90 -0.26 3.19; C16 2.22 0.08 4.59; H17 3.02 0.84 4.62; H18 1.35 0.47 5.12; H19 2.59 -0.80 5.14; C20 -0.69 2.22 4.50; H21 -0.03 1.60 5.12; H22 -0.24 3.23 4.41; H23 -1.65 2.35 5.03; N24 -0.90 1.65 3.17; C25 -1.90 2.47 2.51; H26 -2.03 2.20 1.45; H27 -1.64 3.55 2.55; H28 -2.88 2.37 3.02; C29 0.17 -2.06 4.74; H30 1.01 -2.37 4.11; H31 -0.53 -2.92 4.82; H32 0.55 -1.88 5.76; N33 -0.51 -0.88 4.21; C34 -1.67 -0.62 5.06; H35 -2.25 0.22 4.69; H36 -2.34 -1.50 5.12; H37 -1.34 -0.40 6.10; C38 -2.98 -0.69 1.98; H39 -3.77 -1.30 1.50; H40 -3.20 -0.73 3.06; H41 -3.06 0.34 1.62; N42 -1.66 -1.27 1.68; C43 -1.71 -2.65 2.19; H44 -0.76 -3.18 2.09; H45 -2.47 -3.23 1.64; H46 -1.98 -2.65 3.26; N47 0.85 -1.58 0.88; H48 0.93 -2.50 1.33; H49 1.80 -1.18 0.93; Ta(s) -0.93 -1.10 -0.43; N(s) -0.36 0.78 0.21; Ta(s) 1.49 1.19 -0.73; Ta(s) 1.25 4.55 -0.55; Ta(s) 1.91 -2.09 -1.24"}}, "notes": ["Whatever has over nine atoms other than H is in a wider cell than the rest. Each energy is taken against its own cell's clean slab."], "run_times": ["a search for a fragment's poses with the learned potential PET-MAD (217 atoms): 3,334 s on 16 vCPUs (AMD EPYC).", "a search for a step's saddles with the learned potential PET-MAD (217 atoms): 5,300 s on 16 vCPUs (Intel Xeon).", "rev-vdW-DF2 search for a saddle and its ends in our DFT code, with the learned potential PET-MAD choosing the steps (217 atoms): 5,681 s on 16 vCPUs (Intel Xeon).", "rev-vdW-DF2 relaxation of a slab in our DFT code (168 atoms): 202 s on 16 vCPUs (Intel Xeon).", "a run of our DFT code that needed more memory, 2 runs (168 to 217 atoms): 312 to 935 s each on 16 vCPUs (AMD EPYC, Intel Xeon).", "rev-vdW-DF2 single point on a slab in our DFT code, with a search for lower electronic states, 2 runs (168 to 217 atoms): 890 to 1,156 s each on 32 vCPUs (AMD EPYC).", "r²SCAN+rVV10 single point on a slab in our DFT code, with a search for lower electronic states, 2 runs (168 to 217 atoms): 686 to 1,000 s each on 16 vCPUs (AMD EPYC, Intel Xeon).", "optB88-vdW single point on a slab in our DFT code, with a search for lower electronic states, 2 runs (168 to 217 atoms): 308 to 496 s each on 16 vCPUs (AMD EPYC, Intel Xeon).", "RPBE single point on a slab in our DFT code, with a search for lower electronic states, 2 runs (168 to 217 atoms): 240 to 431 s each on 16 vCPUs (AMD EPYC, Intel Xeon).", "rev-vdW-DF2 single point on a slab in our DFT code, with a search for lower electronic states (168 atoms): 192 s on 16 vCPUs (AMD EPYC).", "searches for saddles and their ends with a learned potential, and not DFT (217 atoms): 37 s on one shared H100.", "rev-vdW-DF2 force constants of an adsorbate by finite differences in our DFT code, 9 runs (217 atoms): 2,675 to 6,504 s each on 16 vCPUs (AMD EPYC, Intel Xeon)."]}